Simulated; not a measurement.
{"subject": "Segregation of Sn in place of Cu to the (112)[1-10] symmetric tilt boundary of CuAl2 (θ phase)", "series": ["Guests in place of Cu at the (112)[1-10] symmetric tilt boundary of CuAl2 (θ phase), in which the guest changes", "Sn in place of Cu at the grain boundaries of CuAl2 (θ phase), in which the boundary changes"], "method": "Plane-wave PAW r²SCAN, at a cutoff of 450 eV, with no spin–orbit coupling, zero-point energy or entropy. The periodic cell has 138 sites and one guest for every 0.83 nm² of the boundary, 9.8 Å from its images. Its size is fixed, and its second boundary, whose atoms are held, is 12.1 Å away. The learned potential PET-MAD proposed forms at the boundary from 61 starts. r²SCAN relaxed 8 of those forms, mostly the likeliest to be lowest. The perfect crystal, in a cell of 96 sites, was searched likewise. Throughout, the perfect crystal included, the guest replaces one Cu atom. It may prefer another sort of site, which isn't compared here. A guest beside a vacancy wasn't tried, and a large one may lie lower there. Relaxations ran to 0.015 eV/Å, looser than the program's default, on 6 k-points with a Gaussian smearing of 0.25 eV. Each energy is a single point on 31 k-points, at a smearing of 0.15 eV, with a search for lower electronic states, extrapolated to no smearing. In those the program solves a few k-points and interpolates to the rest, which isn't its default, and the search's trials take a coarser mesh. The other cells' meshes are about as dense. The other methods are such single points on r²SCAN's lowest structures, scaled to their own volume of CuAl2: PBEsol (360 eV, lengths × 1.0011) and RPBE (360 eV, lengths × 1.0199). Neighbours are an element's atoms up to 1.25 times as far as its nearest. A Bader charge is left out where the program warned that the basins are ill-defined. A segregation energy is a form's energy less that of the guest's lowest form in the perfect crystal, so a negative one means that the boundary binds it. Whether the guest would dissolve or precipitate isn't tested.", "known_errors": "In our tests on 6 cases in conducting compounds, twice the area moved the lowest segregation energy by 0.03 eV on average (3% of the mean size, and at most 0.05 eV), and the change in the work of separation by 0.02 eV on average (2% of the mean size, and at most 0.03 eV). Harder searches on other potentials found a form over 0.05 eV lower, in the bulk or at the boundary, in 1 of 20 random cases, and on the faces in 1 of 20. The wider cells were of NiAl, RuAl and TiN, the searches were in those, ZrN and TaN, and neither had a silicide or an antisite.", "lab_check": "Too few measurements could be compared to pass or fail our segregation energies in conducting compounds. Against the only one, a loosely measured free energy in NiAl, r²SCAN bound the guest too strongly, by 438% of the measured size.", "clean_boundary": {"method": "r²SCAN", "crystal": "θ phase", "disorientation_deg": 59.03, "energy_J_m2": 0.232, "excess_volume_A": 0.06, "work_of_separation_J_m2": 2.27, "roomiest_hole_radius_A": 2.33, "roomiest_hole_radius_in_the_bulk_A": 1.85, "repeat_in_coincidence_cells": 2, "found_by": "A search of 14,672 trials on interatomic potentials, ranked by the learned PET-MAD, varied the grains' slide, the boundary's number of atoms and its repeat, at the crystal's composition. r²SCAN relaxed the lowest candidates, and this is the lowest of those that ended soundly, or the simplest that ties with it."}, "in_the_perfect_crystal": [{"form": "in place of Cu", "r²SCAN": {"site_without_the_guest": {"neighbours": "2 Cu at a mean 2.40 Å and 8 Al at a mean 2.56 Å", "Voronoi_volume_A3": 12.1}, "guest_to_neighbours_A": {"Cu": [2.46, 2.46], "Al": [2.79, 2.79, 2.79, 2.79, 2.79, 2.79, 2.79, 2.79]}, "guest_Voronoi_volume_A3": 15.2, "largest_move_of_the_host_A": 0.24}}], "at_the_boundary": [{"form": "in place of Cu, on the plane", "such_places_per_nm2": 1.21, "r²SCAN": {"site_without_the_guest": {"neighbours": "7 Al at a mean 2.59 Å and 2 Cu at a mean 2.60 Å", "Voronoi_volume_A3": 13.8}, "guest_to_neighbours_A": {"Cu": [2.57, 2.7], "Al": [2.67, 2.73, 2.84, 2.84, 2.89, 2.89, 3.02, 3.14]}, "guest_Voronoi_volume_A3": 17.3, "largest_move_of_the_host_A": 0.56, "segregation_energy_eV": -0.45}}, {"form": "in place of Cu, 1.9 Å from the plane", "such_places_per_nm2": 1.21, "r²SCAN": {"site_without_the_guest": {"neighbours": "8 Al at a mean 2.58 Å and 2 Cu at a mean 2.70 Å", "Voronoi_volume_A3": 13.3}, "guest_to_neighbours_A": {"Cu": [2.68, 2.85], "Al": [2.73, 2.76, 2.8, 2.8, 2.85, 2.92, 2.94, 2.98, 3.12]}, "guest_Voronoi_volume_A3": 17.3, "largest_move_of_the_host_A": 0.5, "guest_Bader_charge_e": -1.27, "segregation_energy_eV": -0.41}}, {"form": "in place of Cu, on the plane (the roomiest site)", "such_places_per_nm2": 1.21, "r²SCAN": {"site_without_the_guest": {"neighbours": "9 Al at a mean 2.68 Å and 2 Cu at a mean 2.70 Å", "Voronoi_volume_A3": 13.9}, "guest_to_neighbours_A": {"Cu": [2.57, 2.78], "Al": [2.65, 2.81, 2.81, 2.85, 2.89, 2.9, 2.98, 3.04, 3.05]}, "guest_Voronoi_volume_A3": 16.9, "largest_move_of_the_host_A": 0.36, "segregation_energy_eV": -0.38}}, {"form": "in place of Cu, 1.9 Å from the plane", "such_places_per_nm2": 1.21, "r²SCAN": {"site_without_the_guest": {"neighbours": "8 Al at a mean 2.53 Å and 1 Cu at a mean 2.46 Å", "Voronoi_volume_A3": 12.8}, "guest_off_that_site_A": 0.34, "guest_to_neighbours_A": {"Cu": [2.61], "Al": [2.65, 2.69, 2.72, 2.75, 2.81, 2.96, 3.0, 3.03]}, "guest_Voronoi_volume_A3": 18.1, "largest_move_of_the_host_A": 0.73, "segregation_energy_eV": -0.27}}, {"form": "in place of Cu, 1.5 Å from the plane", "such_places_per_nm2": 1.21, "r²SCAN": {"site_without_the_guest": {"neighbours": "8 Al at a mean 2.59 Å and 2 Cu at a mean 2.62 Å", "Voronoi_volume_A3": 13.1}, "guest_to_neighbours_A": {"Al": [2.66, 2.67, 2.7, 2.89, 2.93, 2.94, 2.95, 2.99, 3.21], "Cu": [2.68, 2.68]}, "guest_Voronoi_volume_A3": 16.7, "largest_move_of_the_host_A": 0.57, "segregation_energy_eV": -0.23}}, {"form": "in place of Cu, 1.9 Å from the plane", "such_places_per_nm2": 1.21, "r²SCAN": {"site_without_the_guest": {"neighbours": "9 Al at a mean 2.63 Å and 2 Cu at a mean 2.62 Å", "Voronoi_volume_A3": 13.0}, "guest_to_neighbours_A": {"Cu": [2.61, 2.81], "Al": [2.73, 2.74, 2.75, 2.76, 2.86, 2.86, 2.94, 2.94, 3.19]}, "guest_Voronoi_volume_A3": 16.7, "largest_move_of_the_host_A": 0.45, "segregation_energy_eV": -0.19}}, {"form": "in place of Cu, 1.6 Å from the plane (the tightest site)", "such_places_per_nm2": 1.21, "r²SCAN": {"site_without_the_guest": {"neighbours": "8 Al at a mean 2.55 Å and 2 Cu at a mean 2.48 Å", "Voronoi_volume_A3": 12.3}, "guest_to_neighbours_A": {"Cu": [2.62, 2.75, 3.2], "Al": [2.63, 2.71, 2.8, 2.86, 2.86, 2.9, 2.91, 2.94]}, "guest_Voronoi_volume_A3": 16.8, "largest_move_of_the_host_A": 0.82, "segregation_energy_eV": 0.13}}], "lowest_form": {"segregation_energy_eV": {"r²SCAN": -0.45, "PBEsol": -0.36, "RPBE": -0.35}, "agreement": "The methods agree on the sign. In r²SCAN, PBEsol and RPBE the boundary binds the guest. They span 0.10 eV, or 22% of the largest."}, "cohesion": {"method": "The cell is parted at the weakest cut that was found for the clean boundary (others may be as weak) by 13 Å of vacuum, with a dipole correction, and relaxed. The change in the work of separation is the guest's energy on the faces less that in its lowest form at the boundary (Rice and Wang's measure), so a positive one strengthens it and a negative one embrittles it. This is ideal brittle parting, with no plasticity, and it matters only as far as the guest gathers there. r²SCAN relaxed 3 of the potential's forms on the faces.", "lab_check": "Too few measurements could be compared to pass or fail our changes to cohesion in conducting compounds. r²SCAN had the right sign for 0 of 2 guests that mechanical tests find to strengthen NiAl's boundaries, or for 2 of 2 with the guest left where the cut finds it. No other compound was checked.", "doubts": ["Some of these results are doubtful; see the notes after them."], "with_the_guest_in_its_lowest_form_on_or_just_under_either_face": {"form": "0.6 Å beyond the outermost plane of a face that ends in Al, with one Cu site left empty 1.9 Å away", "r²SCAN": {"site_without_the_guest": {"neighbours": "6 Al at a mean 2.53 Å and 2 Cu at a mean 2.64 Å"}, "guest_off_that_site_A": 1.85, "guest_to_neighbours_A": {"Al": [2.83, 2.86, 2.86, 2.92], "Cu": [2.84]}, "largest_move_of_the_host_A": 2.09, "guest_Bader_charge_e": -0.39, "change_in_work_function_eV": -0.04, "segregation_energy_eV": -2.61}, "change_in_work_of_separation_eV_per_guest": {"r²SCAN": -2.17, "PBEsol": -1.99, "RPBE": -1.84}, "at_this_coverage": {"r²SCAN": {"J_m2": -0.42, "percent_of_the_clean_work": -18.5}}, "agreement": "The methods agree on the sign. In r²SCAN, PBEsol and RPBE it lowers the work of separation of the boundary. They span 0.33 eV, or 15% of the largest."}, "with_the_guest_left_where_that_cut_finds_it": "the same form", "notes_on_the_results": {"doubts": ["So its faces are metastable, and the value of a guest that disturbs them is unsure by up to about 0.7 eV."]}}, "structure": {"about": "The lowest form at the boundary, relaxed in r²SCAN, in Å, from the guest outwards. The boundary is normal to z.", "cell": [[8.487, 4.875, 0.0], [0.0, 9.75, 0.0], [0.0, 0.0, 24.134]], "atoms": "Sn 0.00 0.00 0.00; Cu -1.16 -1.55 1.69; Al 0.05 0.90 -2.51; Cu 1.00 -1.67 -1.87; Al 1.04 2.13 1.36; Al 1.07 -0.50 2.58; Al 2.77 -0.53 -0.37; Al -1.11 2.58 -0.69; Al -1.23 -2.55 -0.60; Al -2.03 0.92 2.03; Al 1.18 -2.79 0.82; Al -2.71 0.66 -1.98; Al -3.32 -0.88 0.31; Cu 0.98 3.14 -1.91; Cu -3.41 1.80 0.18; Cu -1.15 3.26 1.72; Al 3.19 2.06 -0.94; Al -1.09 -1.81 -3.40; Cu 3.28 -1.64 1.68; Cu -1.11 -0.42 3.87; Cu -3.20 -1.84 -1.93; Al 3.12 -0.28 -2.90; Cu 1.02 -0.55 -4.16; Al -0.33 2.06 3.88; Al 3.91 0.90 1.82; Al 3.08 -3.06 -1.58; Al 0.31 -4.11 -2.21; Al -1.83 -3.90 1.94; Cu 3.16 3.23 1.60; Al -3.26 -1.64 3.12; Al -0.31 -2.80 3.90; Al -1.13 3.09 -3.51; Cu -0.32 -4.84 0.04; Al 2.36 2.02 3.85; Cu 3.18 -0.43 3.82; Al 1.86 1.95 -4.21; Al 2.14 4.54 -0.21; Al -1.12 0.72 -4.88; Cu -3.22 -0.57 -4.07; Al 2.35 -2.83 3.86; Al 0.96 4.67 2.45; Al -2.51 -4.25 -2.12; Al 1.80 -2.93 -4.16; Al 1.00 -0.50 5.32; Al -3.27 0.85 4.54; Al 3.14 4.23 -2.77; Al -4.02 1.89 -4.11; Cu 1.03 4.31 -4.13; Cu -1.14 0.79 5.94; Al -3.04 -5.49 0.31; Cu 1.03 0.66 -6.25; Al -1.09 -4.13 -4.77; Al -3.97 -2.97 -4.11; Al -1.91 -1.65 5.94; Al 3.14 -0.62 -5.61; Al 0.25 -1.77 -6.22; Cu 3.08 4.42 3.83; Cu -1.12 -5.26 3.88; Cu 3.12 0.76 5.90; Al -3.24 -3.98 4.53; Al -2.44 -1.79 -6.18; Al 0.98 4.38 5.27; Al 0.99 2.04 6.56; Al 0.26 3.10 -6.23; Cu -3.23 0.63 -6.17; Al 3.66 5.69 1.85; Al -1.89 3.24 5.95; Al 1.00 -2.85 6.58; Al 3.89 -1.68 5.93; Cu -1.13 -4.08 5.96; Al -2.44 3.08 -6.19; Cu -3.24 -5.46 -4.12; Cu 1.03 -4.22 -6.20; Cu -3.32 -6.60 -1.92; Al 3.14 4.26 -5.55; Al -1.09 0.57 -7.64; Al 3.89 3.20 5.91; Al 3.15 1.92 -6.86; Al -3.20 -6.54 3.22; Al -0.36 -0.47 8.02; Al -3.26 0.69 7.35; Al 3.16 -2.97 -6.85; Cu -3.20 -4.23 -6.18; Al 2.30 -0.53 7.97; Cu -1.14 2.00 8.01; Al 1.83 -0.59 -8.30; Cu 1.03 1.88 -8.33; Cu -1.14 -2.89 8.04; Cu 3.11 5.63 5.91; Cu 3.09 1.96 7.98; Al -1.08 -4.30 -7.60; Cu 1.06 -2.99 -8.26; Cu -3.20 1.84 -8.25; Cu 3.10 -2.92 7.98; Al -3.26 -4.18 7.34; Al -0.36 4.41 8.04; Al -4.01 -0.63 -8.25; Al -1.07 -1.79 -8.99; Cu -3.21 -3.02 -8.23; Al 2.29 4.33 7.95; Al -3.28 -1.65 8.65; Al 1.83 4.26 -8.28; Al 0.98 1.78 9.33; Al -1.10 3.13 -8.98; Al 0.99 -2.98 9.36; Al -1.87 0.77 10.03; Al 0.27 0.52 -10.26; Al 3.15 1.82 -9.66; Cu -1.14 -1.64 10.13; Al -2.47 0.49 -10.20; Al 3.84 0.62 9.88; Cu -1.13 3.20 10.13; Al -3.99 -5.51 -8.25; Cu 1.03 -1.82 -10.49; Cu 3.15 -1.78 10.19; Cu 0.92 3.09 -10.51; Cu -3.18 -1.85 -10.40; Al -1.81 -4.07 10.12; Al 0.41 -4.26 -10.20; Al 0.94 -0.67 11.04; Cu 3.15 3.06 10.23; Cu -3.17 3.03 -10.41; Al -3.27 -6.52 8.64; Al -2.57 -4.29 -10.22; Al 3.12 -0.60 -11.00; Al 1.03 4.32 10.76; Al -3.18 -1.11 11.40; Al 3.81 5.46 9.87; Al -1.15 2.06 -11.82; Al -1.04 -2.56 -11.75; Al 1.85 1.70 11.86; Al 3.19 6.59 -9.67; Al 3.09 4.19 -11.19; Al 2.05 -3.18 11.88; Cu -3.92 1.36 12.01; Cu -1.02 -5.25 -11.84; Cu -4.21 -3.42 -12.03; Al -3.27 -5.93 11.40"}, "run_times": ["relaxations with the learned potential PET-MAD, which propose the guest's sites, 3 runs (96 to 138 atoms): 113 to 683 s each on 16 vCPUs (AMD EPYC).", "r²SCAN relaxation, 24 runs (96 to 138 atoms): 84 to 1,691 s each on 8 vCPUs (AMD EPYC, AMD EPYC 9755, Intel Xeon).", "r²SCAN single point, with a search for lower electronic states, in the DFT code, 2 runs (96 atoms): 375 to 402 s each on 8 vCPUs (AMD EPYC).", "PBEsol stresses of the perfect crystal, for its lattice, in the DFT code (6 atoms): 51 s on 16 vCPUs (AMD EPYC).", "PBEsol single point, with a search for lower electronic states, in the DFT code, 2 runs (96 atoms): 158 to 172 s each on 8 vCPUs (AMD EPYC, Intel Xeon).", "RPBE stresses of the perfect crystal, for its lattice, in the DFT code (6 atoms): 49 s on 16 vCPUs (AMD EPYC).", "RPBE single point, with a search for lower electronic states, in the DFT code, 2 runs (96 atoms): 138 to 148 s each on 8 vCPUs (AMD EPYC).", "r²SCAN single point, with a search for lower electronic states, in the DFT code, 3 runs (138 atoms): 32 to 54 s each on one H100.", "r²SCAN single point, with a search for lower electronic states, in the DFT code, 7 runs (138 atoms): 307 to 1,530 s each on 16 vCPUs (AMD EPYC, Intel Xeon).", "PBEsol single point, with a search for lower electronic states, in the DFT code, 2 runs (138 atoms): 15 to 16 s each on one H100.", "RPBE single point, with a search for lower electronic states, in the DFT code, 2 runs (138 atoms): 19 to 23 s each on one H100.", "RPBE single point, with a search for lower electronic states, in the DFT code (138 atoms): 16 s on one H200.", "r²SCAN single point, with a search for lower electronic states, in the DFT code (138 atoms): 51 s on one H200.", "PBEsol single point, with a search for lower electronic states, in the DFT code (138 atoms): 342 s on 16 vCPUs (AMD EPYC).", "PBEsol single point, with a search for lower electronic states, in the DFT code (138 atoms): 28 s on one H200.", "RPBE single point, with a search for lower electronic states, in the DFT code (138 atoms): 275 s on 16 vCPUs (Intel Xeon)."]}